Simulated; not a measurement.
{"material": "amorphous Ta₆₄Ba₃₆ oxide", "nominal_atomic_percent": {"Ba": 12.16, "O": 66.22, "Ta": 21.62}, "how_its_cells_were_made": "The learned potential PET-MAD-S 1.6 cooled 6 melts of about 102 atoms (starting temperature 4300 to 4500 K) at 94 to 99 K/ps, with its pressure corrected to DFT's, to 45% of their starting temperature, and then to 300 K in a few ps. VASP, in r²SCAN+rVV10 without spin, then relaxed each glass's atoms and volume at 0 K. Springs kept the hot anions from pairing. So fast a quench leaves more disorder than a real glass has, and the composition may really crystallise or unmix.", "cell": "Number 4 of 6. One cell's values scatter about the glass's.", "atoms_in_the_cell": {"Ba": 12, "O": 67, "Ta": 22}, "structure": {"method": "A learned potential's quench, last relaxed in r²SCAN+rVV10 by our DFT code.", "cubic_cell_side_angstrom": 11.737, "positions_angstrom": {"Ba": [[3.69, 1.55, 10.85], [4.8, 6.9, 11.63], [8.06, 5.25, 2.63], [11.01, 7.22, 0.11], [4.64, 6.04, 4.69], [11.35, 2.88, 7.54], [11.0, 7.01, 7.15], [6.1, 10.45, 2.97], [9.41, 0.82, 4.28], [6.73, 0.71, 7.55], [1.97, 1.3, 3.97], [11.65, 2.72, 0.51]], "O": [[7.27, 5.82, 5.31], [1.19, 9.35, 0.85], [2.24, 2.32, 6.45], [0.68, 5.59, 1.53], [9.32, 4.86, 7.52], [2.31, 7.52, 3.43], [0.68, 4.78, 10.69], [7.24, 10.98, 0.41], [6.42, 8.27, 4.49], [11.69, 9.5, 3.19], [4.44, 1.9, 3.31], [6.67, 6.74, 9.47], [0.76, 8.56, 5.63], [10.42, 10.36, 5.62], [3.56, 5.5, 1.83], [8.17, 4.12, 10.04], [6.11, 3.06, 5.88], [8.74, 2.37, 6.73], [1.91, 10.93, 9.61], [9.62, 4.79, 5.14], [2.56, 10.34, 2.93], [9.7, 7.5, 2.57], [1.19, 7.32, 9.76], [2.53, 2.57, 1.38], [8.32, 7.53, 7.8], [5.61, 4.1, 3.23], [6.6, 0.59, 4.9], [10.31, 10.73, 9.89], [0.42, 11.73, 11.67], [5.41, 9.05, 9.01], [4.2, 4.73, 7.02], [5.45, 4.39, 9.81], [6.83, 5.51, 0.39], [5.54, 7.13, 6.97], [2.57, 3.55, 9.13], [8.19, 8.63, 10.71], [0.56, 5.59, 4.34], [4.48, 8.7, 1.67], [3.11, 8.69, 7.92], [10.38, 3.89, 2.49], [8.76, 10.15, 3.28], [11.46, 0.45, 2.5], [4.62, 10.99, 6.94], [2.61, 4.11, 3.64], [0.06, 1.79, 9.8], [7.99, 3.12, 0.8], [5.0, 3.43, 0.57], [9.22, 0.7, 11.63], [7.78, 10.61, 9.28], [6.88, 4.77, 7.66], [10.07, 9.89, 0.69], [0.4, 9.32, 8.21], [7.97, 3.13, 4.23], [0.88, 5.21, 7.78], [9.89, 6.4, 9.71], [0.02, 0.18, 7.67], [6.83, 9.35, 6.96], [1.66, 10.89, 5.43], [9.22, 7.93, 5.3], [3.62, 6.18, 9.29], [6.44, 1.76, 10.93], [3.16, 8.94, 10.94], [11.48, 2.54, 4.85], [3.74, 8.89, 5.32], [3.94, 11.35, 0.73], [4.53, 1.75, 8.3], [7.09, 1.23, 2.45]], "Ta": [[2.06, 8.98, 9.38], [9.95, 8.87, 3.75], [8.42, 5.64, 8.98], [8.72, 10.48, 11.03], [7.97, 3.94, 6.13], [3.96, 3.52, 2.17], [5.27, 5.68, 8.35], [0.15, 11.72, 9.69], [6.66, 3.9, 11.28], [3.14, 9.78, 1.05], [0.24, 10.36, 6.57], [4.78, 9.24, 7.03], [11.62, 10.66, 1.44], [1.87, 5.74, 2.84], [7.57, 1.24, 0.6], [3.48, 3.02, 7.57], [11.04, 4.19, 4.16], [1.74, 5.39, 9.38], [7.24, 8.74, 8.96], [6.21, 2.25, 4.12], [2.1, 9.18, 4.4], [7.42, 7.62, 5.87]]}}, "density": {"method": "The volume that VASP's r²SCAN+rVV10 gave after the learned potential's quench.", "known_error": "It was 4% from the measured density (root mean square) in 45 oxide glasses and dense films.", "g_per_cm3": 6.88}, "thermal_conductivity": {"method": "Calculated by the harmonic theory of Allen and Feldman, in r²SCAN+rVV10 without spin, by our plane-wave PAW DFT code. That relaxed the cell's atoms again at its volume, to 0.003 eV/Å, and found its force constants by perturbation theory, at 500 eV and Γ. They were interpolated to 4×4×4 wavevectors, with the long-ranged forces of the Born charges. A mode's diffusivity sums its couplings to the others by the heat flux, and we gave that sum's delta function a Gaussian's standard deviation of 0.95 meV, which is four spacings of the lower half of the modes. The modes have Bose–Einstein statistics, and the structure is frozen at every temperature. Anharmonicity, the long free paths of sound waves, any electrons' heat and a film's interfaces are left out.", "known_error": "It usually reads low, and it failed its check on films. For about 55 bulk oxide glasses at room temperature, it gave a median 0.8 of the measured value, and 0.65 to 1.1 for eight in ten. About a quarter of those were measured as diffusivities, which we multiplied by our own heat capacities. For 19 oxide and nitride films the median was 0.8 too, but that range was 0.5 to 1.6, and it predicted the changes between one laboratory's films no better than assuming none. In–Zn and In–Ga–Zn oxides read 0.45 to 0.75, and no oxide of Hf or Zr could be checked. Other temperatures are nearly unchecked, and the cold values can be much lower still, as Si₃N₄'s was at 100 K.", "cautions": ["Some of these results are doubtful; see the notes after them."], "at_300_k_w_per_m_k": 0.524, "along_x_y_and_z_at_300_k_w_per_m_k": [0.48, 0.494, 0.6], "by_temperature_w_per_m_k": {"100 K": 0.315, "150 K": 0.396, "200 K": 0.453, "250 K": 0.494, "300 K": 0.524, "400 K": 0.563, "500 K": 0.585, "600 K": 0.598}, "notes_on_the_results": {"cautions": ["In this cell, some interpolated modes away from Γ are imaginary, and are left out."]}}, "dielectric_response": {"method": "Perturbation theory in r²SCAN+rVV10 by our DFT code, on a shifted 2×2×2 mesh, with the ions' part from the harmonic modes at Γ. One soft mode can dominate that part in a cell.", "known_error": "These weren't themselves checked against measurements. In 356 oxide cells both constants were a median 2% above those of a method in VASP, whose static constant erred by about 25% against measured oxides. That one was 1.6 to 1.8 times too high for five of nine films with much La or Zr, and only 0.4 to 0.6 of the four highest measured constants, those of Nb₂O₅, SrTa₂O₆, LaLuO₃ and a bismuth borate.", "electronic_dielectric_constant": 3.68, "static_dielectric_constant": 15.4, "mean_born_charges_e": {"Ba": 2.86, "O": -2.25, "Ta": 5.29}}, "run_times": ["r²SCAN+rVV10 relaxation, perturbation theory with a field and Allen–Feldman sums in our DFT code (101 atoms): 674 s on 16 vCPUs (AMD EPYC)."]}